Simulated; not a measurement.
{"formula": "Ca2MgIr3Ga4", "space_group": "P-4m2", "property": "plasma frequency and Fermi velocity", "method": {"name": "r²SCAN", "program": "The DFT code and BoltzTraP2 26.3.1", "known_error": "In our tests on 28 metals, its plasma frequencies missed the measured ones by 13% in the median and were mostly too high, most of all in the magnets Fe and FeSn, at 1.7 and 2.6 times the measured."}, "notes": ["BoltzTraP2 interpolated the bands from 693 irreducible k-points. The sums over the Fermi surface are at 300 K, without spin–orbit coupling. The plasma frequency is Drude's, unscreened. All electrons are taken to have one mean free path λ, which isn't calculated. Correlations that make electrons heavier are left out."], "structure": {"cell": {"a": 4.107, "c": 11.064}, "sites": [["Ca", "2g", 0, 0.5, 0.2653], ["Mg", "1a", 0, 0, 0], ["Ir", "1b", 0.5, 0.5, 0], ["Ir", "2g", 0, 0.5, 0.6316], ["Ga", "1c", 0.5, 0.5, 0.5], ["Ga", "1d", 0, 0, 0.5], ["Ga", "2g", 0, 0.5, 0.8548]], "relaxed_in": "r²SCAN", "starting_structure": "a calculated one from the Alexandria database"}, "values": {"plasma_frequency_eV": 3.95, "rms_fermi_velocity_1e5_m_per_s": 5.07, "resistivity_times_mean_free_path_1e-16_ohm_m2": 16.5, "lowest_plasma_frequency_eV": 2.92, "highest_plasma_frequency_eV": 4.37, "resistivity_times_mean_free_path_along_best_axis_1e-16_ohm_m2": 13.7, "resistivity_times_mean_free_path_along_worst_axis_1e-16_ohm_m2": 27.7}, "ground_state": {"method": "r²SCAN", "program": "dft", "energy_above_hull_meV_per_atom": 62, "magnetic_order": "none"}, "notes_on_the_results": {"notes": ["The plasma frequency is 4.37 eV in the ab plane and 2.92 along c, with a root mean square of 3.95. On their own k-mesh, these sums have 0.43 states per eV and atom at the Fermi level.", "The resistivity times λ is 13.7 × 10⁻¹⁶ Ω m² in the ab plane and 27.7 along c, with a harmonic mean of 16.5."]}, "run_times": {"this_property": ["r²SCAN single point with band energies (10 atoms, 256 k-points, bands at 50 k-points): 31 s on 4 vCPUs (AMD EPYC).", "r²SCAN single point with band energies, 6 runs (10 atoms, 256 k-points): from 15 s (bands at 115 k-points) to 29 s (bands at 320 k-points) on 16 vCPUs (AMD EPYC), summing to 2.2 min.", "BoltzTraP2, band interpolation and Boltzmann transport, 4 runs (10 atoms, 10 bands): from 3 s (50 irreducible k-points) to 7 s (693 irreducible k-points) on 4 vCPUs (AMD EPYC), summing to 18 s.", "Together these used 39 vCPU-minutes."]}}